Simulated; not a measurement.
{"formula": "AsSeS", "space_group": "P2_1", "property": "dielectric response", "method": {"name": "r²SCAN perturbation theory for the field, and r²SCAN+rVV10 finite displacements for the vibrations, at 0 K", "program": "dft", "known_error": "In our tests against measurements, in r²SCAN, electronic permittivities of main-group and closed-shell compounds were typically 4% too high (65 crystals), and static ones under 20 were 4% off (85, mostly measured at room temperature)."}, "notes": ["In our tests on crystals that have gaps under 1.5 eV and no Pb or Bi, the electronic permittivity was up to 40% off.", "The indices and the reflectance, at normal incidence, hold well below the gap and above the vibrations, and the polarisability is by Clausius and Mossotti's relation. A single permittivity is a mean over directions, and the single index and the reflectance follow from the mean electronic permittivity. The principal indices are listed lowest first, and the birefringence is their spread.", "Tensors have x along a and y in the plane of a and b, and a Born tensor is that of the atom at its site's listed position, with a row for each direction of the field. An element's sites are numbered in the structure's order.", "The listed frequencies are harmonic, at Γ and transverse, with each degenerate set given once. Stability away from Γ wasn't calculated.", "The static permittivity is for a cell that keeps its shape, so it leaves out any part from a piezoelectric strain.", "The remaining notes are on the crystal's structure and ground state.", "The gap in r²SCAN+rVV10 is typically 20 to 30% too narrow, by our tests."], "caution": "The crystal's structure or ground state is in some doubt; see the notes after the results.", "values": {"static_permittivity": 8.43, "electronic_permittivity": 6.71, "ionic_permittivity": 1.72, "refractive_index": 2.59, "principal_refractive_indices": [2.491, 2.586, 2.69], "birefringence": 0.199, "reflectance_below_the_gap": 0.196, "electronic_polarisability_Å3_per_formula_unit": 12.5, "static_permittivity_tensor": [[8.79, 0, -1.04], [0, 8.02, 0], [-1.04, 0, 8.47]], "electronic_permittivity_tensor": [[6.98, 0, -0.28], [0, 6.21, 0], [-0.28, 0, 6.95]], "born_charges_e": [{"site": "As1", "mean": 1.69, "tensor": [[2.24, -0.02, 0.02], [-0.61, 1.72, -0.97], [-0.29, -0.21, 1.12]]}, {"site": "As2", "mean": 1.59, "tensor": [[1.35, 0.21, -0.42], [1.02, 1.42, 0.93], [0, 0.44, 1.99]]}, {"site": "Se1", "mean": -0.49, "tensor": [[-0.81, 0.64, 0.76], [-0.03, -0.11, 0.04], [0.43, -0.18, -0.57]]}, {"site": "Se2", "mean": -0.39, "tensor": [[-0.88, -0.34, 0.17], [0.06, -0.08, 0], [0.11, 0.51, -0.21]]}, {"site": "S1", "mean": -0.89, "tensor": [[-1.21, -0.09, -0.74], [0.55, -0.39, 0.79], [-0.32, -0.04, -1.06]]}, {"site": "S2", "mean": -1.51, "tensor": [[-0.69, 0.3, 0.2], [0.23, -2.56, -0.65], [0.07, -0.64, -1.27]]}], "infrared_active_frequencies_cm-1": [30, 33, 41, 54, 55, 69, 72, 76, 83, 92, 105, 122, 136, 138, 150, 156, 157, 185, 196, 229, 232, 239, 240, 277, 283, 296, 297, 304, 332, 346, 348, 361, 363], "permittivity_that_each_adds": [0.0, 0.03, 0.4, 0.05, 0.14, 0.07, 0.02, 0.0, 0.0, 0.06, 0.02, 0.04, 0.02, 0.06, 0.0, 0.01, 0.0, 0.01, 0.01, 0.01, 0.11, 0.04, 0.01, 0.0, 0.03, 0.04, 0.01, 0.27, 0.0, 0.11, 0.02, 0.07, 0.05], "other_optical_frequencies_cm-1": [], "highest_polar_longitudinal_frequency_cm-1": 370}, "structure": {"cell": {"a": 6.556, "b": 7.584, "c": 6.626, "beta": 103.28}, "sites": [["As", "2a", 0.2211, 0, 0.3052], ["As", "2a", 0.2375, 0.5078, 0.1132], ["Se", "2a", 0.1043, 0.4035, 0.6061], ["Se", "2a", 0.3041, 0.6287, 0.7955], ["S", "2a", 0.1144, 0.0592, 0.9633], ["S", "2a", 0.3796, 0.7331, 0.324]], "relaxed_in": "r²SCAN+rVV10", "starting_structure": "a calculated one from the Alexandria database"}, "ground_state": {"method": "r²SCAN+rVV10", "program": "dft", "energy_above_hull_meV_per_atom": 82, "magnetic_order": "none"}, "notes_on_the_results": {"notes": ["Of the 1.72 that the ions add to the mean permittivity, 0.40 comes from the vibration at 41 cm⁻¹ (kinetic energy 66% Se and 29% As) and 0.27 from that at 304 cm⁻¹ (70% S and 26% As). The polar vibrations' mean frequency, weighted by what each adds and taken over inverse squares, is 70 cm⁻¹. That leaves out those under 41 cm⁻¹, which together add only 0.04.", "The lowest optical vibration's kinetic energy is 60% Se and 30% As, and the highest one's 80% S and 19% As.", "The remaining notes are on the crystal's structure and ground state.", "The crystal's relaxation moved far from the starting structure."]}, "run_times": {"this_property": ["r²SCAN+rVV10 finite-difference Γ-point phonons with their ground state (12 atoms, 48 k-points): 3.0 min on 16 vCPUs (AMD EPYC).", "r²SCAN DFPT permittivity and Born charges with their ground state (12 atoms, 48 k-points, further k-points of its own for the field's response): 50 s on 16 vCPUs (AMD EPYC).", "Together these used 61 vCPU-minutes."]}}